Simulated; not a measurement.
{"formula": "Zr2SeS3", "space_group": "C2/m", "property": "point defect", "of": {"defect": "S vacancy", "site": ["S", "4i", 0.3677, 0, 0.0549]}, "method": {"name": "r²SCAN+rVV10 supercell at one k-point, searched from several starting structures in PBEsol, corrected for its size, and set against HSE06's band edges", "program": "VASP 6.6.1, with our DFT code for the band edges and the permittivity, and pydefect 0.10.1 for the correction", "known_error": "Seven anion vacancies' levels were 0.6 eV from measured ones on average; formation energies were 0.5 eV off for Schottky and Frenkel pairs, nearly all in halides, and a like calculation of neutral oxygen vacancies was 0.8 eV off."}, "caution": "Some of these results are doubtful; see the notes after them.", "structure": {"cell": {"a": 16.075, "b": 3.707, "c": 12.832, "beta": 130.54}, "sites": [["Zr", "4i", 0.2457, 0, 0.1206], ["Zr", "4i", 0.2528, 0, 0.626], ["Se", "4i", 0.1209, 0, 0.6865], ["S", "4i", 0.1314, 0, 0.1949], ["S", "4i", 0.3677, 0, 0.0549], ["S", "4i", 0.3662, 0, 0.5518]], "relaxed_in": "r²SCAN+rVV10", "starting_structure": "a calculated one from the Alexandria database"}, "values": {"host_band_gap_eV": 1.34, "stable_charges": [2, 1, 0], "further_charges_may_be_stable": true, "transition_levels": [{"charges": "+2/+1", "above_valence_band_eV": 1.29, "below_conduction_band_eV": 0.05, "kind": "shallow donor"}, {"charges": "+1/0", "above_valence_band_eV": 1.33, "below_conduction_band_eV": 0.01, "kind": "shallow donor"}], "formation_energy_with_fermi_level_at_valence_band_top_eV": {"+2": -0.46, "+1": 0.83, "0": 2.16}, "formation_energy_with_fermi_level_in_mid_gap_eV": 0.89, "growth_for_these_energies": {"favours_the_defect": "most", "chemical_potentials_from_elements_at_0_K_eV": {"S": -1.3}, "in_equilibrium_with": ["the phases into which the crystal would decompose, in its place", "solid ZrS₂ from the Materials Project", "solid Zr₅S₈ (structure by analogy)"]}, "opposite_growth": {"chemical_potentials_from_elements_at_0_K_eV": {"S": -0.61}, "in_equilibrium_with": ["the phases into which the crystal would decompose, in its place", "solid ZrSe₂ from the Materials Project", "solid ZrSe₂S from OQMD"], "adds_to_formation_energy_eV": 0.69}}, "ground_state": {"method": "r²SCAN+rVV10", "program": "our DFT code", "energy_above_hull_meV_per_atom": 10, "magnetic_order": "none"}, "notes_on_the_results": {"notes": ["Charges from +2 to 0 were calculated, in a supercell of 48 atoms whose images lie 9.8 Å apart. There, at one mean-value k-point, away from Γ, VASP relaxed seven defect structures with PBEsol, and then, with r²SCAN+rVV10, the best at each charge that the defect held. A relaxation stops, often at its first step in the second functional, once it is predicted to gain under 4 meV more in the first or 8 meV in the second, and that gain is counted. One that runs out of steps may have up to 50 meV left. The size correction (after Kumagai and Oba) uses a static permittivity of 5 to 46 by axis. Of three sites it is on the one that is lowest at a charge of +2, by 0.02 and 0.10 eV in PBEsol. Its other charges were started only there, and on another site its levels may differ.", "Aligned by the mean electrostatic potential, HSE06's valence-band top lies 0.24 eV below r²SCAN+rVV10's, and its conduction-band bottom 0.18 eV above r²SCAN+rVV10's, whose gap is 0.92 eV with the supercell's settings. Unless it is said below, a deep level stays put while those edges move, so its depth changes by that edge's shift.", "The level (+2/+1) is shallow: no deeper state of its electron was found by a search that began in PBEsol, and a hydrogen-like model with a calculated band mass of 0.51 free-electron masses binds it by roughly 0.054 eV. The level (+1/0) is shallow: no deeper state of its electron was found by a search that began in PBEsol, and a hydrogen-like model with a calculated band mass of 0.51 free-electron masses binds it by roughly 0.014 eV.", "At a charge of +2, its 3 nearest Zr (at first 2.55 to 2.59 Å away) move about 0.4 Å outwards.", "These energies put the crystal 10 meV per atom above its competing phases of other formulas, which is within the functional's error, so it is taken as level with them, which narrows the chemical potentials' range or fixes them.", "No run was made at a negative charge, since the search stops where PBEsol shows no level of the defect's own for more electrons, so such a state isn't ruled out.", "With the Fermi level less than 0.23 eV above the valence-band top its energy is below zero, so it would form until it had pushed the Fermi level back.", "The remaining notes are on the crystal's structure and ground state.", "At its size, the gap in r²SCAN+rVV10 is typically 20 to 40% too narrow, by our tests, and can be under half the real one."]}, "run_times": {"this_property": ["Our DFT code, r²SCAN single point, 2 runs (12 atoms): 14 s (36 k-points) and 24 s (135 k-points) on 4 vCPUs (AMD EPYC).", "Our DFT code, r²SCAN single point with band energies, 2 runs (12 atoms, 80 k-points): 9 s (bands at 69 k-points) and 15 s (bands at 157 k-points) on 16 vCPUs (AMD EPYC).", "Our DFT code, HSE06 single point with band energies (12 atoms, 60 k-points, bands at 4 k-points): 2.8 min on 16 vCPUs (AMD EPYC).", "Our DFT code, r²SCAN single point with band energies (12 atoms, 81 k-points, bands at 4 k-points): 12 s on 4 vCPUs (AMD EPYC).", "Our DFT code, r²SCAN DFPT Γ-point phonons, permittivity and Born charges with their ground state (12 atoms, 80 k-points, 320-point k-mesh for the density and further k-points of its own for the field's response): 2.5 min on 16 vCPUs (AMD EPYC).", "pydefect, finite-size charge corrections, 6 runs: 3 s each on 4 vCPUs (AMD EPYC), summing to 18 s.", "Its runs, timed or not, include those on the perfect crystal, and any on an element, but not those behind its hull of competing phases."]}}